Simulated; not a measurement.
{"property": "hyperfine couplings of a paramagnetic defect, as ESR and ENDOR would see them", "host": "hexagonal La₂O₃", "formula": "La2O3", "defect": "Sr on a site of La", "symbol": "Sr_La", "charge": 1, "spin_S": "1", "method": "Every coupling is calculated by DFT, and not measured, in the plane-wave PAW program VASP 6.6.1 (a patched build), with the tensors as in Szász, Hornos, Marsman and Gali (Phys. Rev. B 88, 075202). Each is under its method's name: the screened hybrid HSE06; DD-PBE0, an unscreened hybrid with a share of 1/ε∞ = 0.225 of exact exchange (with ε∞ from r²SCAN in our DFT code); the meta-GGA r²SCAN; or the GGA PBEsol. With less exact exchange a trapped carrier tends to spread further. The cell has 120 sites, on r²SCAN's lattice from our DFT code, with the Γ point alone, a cutoff of 400 eV and the PAW files La_GW, O and Sr_sv_GW. The starting structure and the spin came from an earlier search over sites, shapes and spins, in r²SCAN and HSE06 in our DFT code. HSE06 relaxed it at that spin, aiming at forces under 0.05 eV/Å. Each method was then made self-consistent at that one structure and spin, from HSE06's orbitals. The contact term includes VASP's perturbative term for the core's polarisation at O, which VASP finds with a GGA's potential in every method. It leaves out the frozen core's polarisation at La and Sr. No quadrupole coupling is given for La, as the field gradient there depends too much on the PAW file or on spin–orbit coupling. No zero-field splitting is given, since this method can't give one for spins on heavier atoms or on separate anions. The calculation is scalar-relativistic, with no spin–orbit coupling, and so has no g shift and no orbital term. It has no vibrations either. Nuclear spins, moments and abundances are from EasySpin's table, after Stone (IAEA INDC(NDS)-0658 and 0650).", "lab_check": "For nuclei other than transition-metal guests' own, the method passed its check against 73 measured couplings of 45 centres: HSE06's median error in a coupling's size was 7%, with 65 within 30%. DD-PBE0's was 7%, r²SCAN's 10% and PBEsol's 19%. HSE06's median error in 16 measured quadrupole couplings' sizes was 8%, and 58 of 71 centres had the point group of their source's model. Signs weren't checked, and many of the measured values were read from abstracts or from others' tables. Another 8 measured centres have no finished calculation.", "known_error": "In tests in HSE06 on a few centres, the largest coupling of the atom with the most spin changed by up to 7% in a cell twice as large (5 centres, in SiC, AlN, Si₃N₄ and HfO₂), by up to 3% with a higher cutoff and finer grids (9 centres), and by under 1% when relaxed further (10). In the first two of those tests, weaker couplings changed by up to 11% and 6%. All of those were at the Γ point. For five more centres in smaller cells of InGaZnO₄, In₂O₃ and ZnO, three of them at a mean-value point, the higher cutoff and finer grids changed none by over 4%. In narrower gaps the spin reaches further, and the errors are larger: for Se⁺ in Si, in PBEsol, 512 sites on a mesh changed the nearest Si's coupling by about 20%, and a weaker one by over a factor of two. Each PAW file was tested on a few small radicals or free ions, against all-electron X2C in PySCF in the same functional, with the coupling's operator by our own code. Each isotope below has VASP's error in a for the worst test with s-like spin, and for the worst with pure p or d spin, whose a comes from polarisation alone, where there was such a test. Those errors are percentages of the all-electron HSE06 value, and a positive one lies on the side away from zero. With p or d spin, much of r²SCAN's and PBEsol's difference from HSE06 in a is this error in the core's treatment, so b and the atoms' spins compare the functionals more fairly. The field gradients weren't tested in that way. Quadrupole couplings of B, Zn, Ga, Ge and In may be somewhat off. Searching 61 defects again, with three times the random moves, found a lower state at 7 of their 183 stable charges (4%).", "definitions": "Couplings are for H = S·A·I, with the state's whole spin S, and include the sign of the isotope's magnetic moment. The isotropic part a is the contact term. The axial part b is half of the dipolar principal value of largest size, so an axial tensor has a + 2b along its axis and a − b across it. At g = 2, 28.0 MHz splits a line by 1 mT. Vzz is the electric field gradient's principal value of largest size, and η is |Vxx − Vyy|/|Vzz|. In the methods other than HSE06, b and Vzz are from the principal values whose axes lie nearest to HSE06's. An atom's spin is the net spin, in electrons, of all the space that is nearer to it than to any other atom, so a vacancy's is shared among its neighbours. The parts by angular momentum are those within its PAW sphere, which misses much of a diffuse orbital and can take in some of a neighbour's. Places are in Å from the defect's middle. They and the axes are in the Cartesian frame of the primitive cell below. A small v is a vacancy.", "notes": ["The search met a lower state, at this charge or another, in which the host had rearranged further or another defect had formed. That state wasn't taken as a start.", "A list of an atom's neighbours stops at twelve, so more can lie within its range of lengths."], "structure_in_HSE06": {"in_words": "One Sr lies on a 7-fold site of La, with 7 O at 2.39 to 2.86 Å.", "atoms_as_element_x_y_z_spin": ["Sr 0.00 0.00 0.00 0.00", "O -2.06 1.04 -0.63 0.01", "O 2.06 1.03 -0.63 0.01", "O 0.00 -2.39 -0.41 0.11", "O 0.00 -0.11 -2.49 0.00", "O 0.01 2.22 1.65 0.00", "O -2.00 -1.27 1.59 0.86", "O 2.01 -1.27 1.59 0.86", "O 0.00 -0.17 3.68 0.00", "La -1.99 0.99 -3.05 0.00", "La 2.00 0.99 -3.05 0.00", "La -1.92 1.11 3.08 0.00", "La 1.93 1.10 3.08 0.00"]}, "spin_on_all_atoms_by_element": {"HSE06": {"La": -0.03, "O": 2.03, "Sr": 0.0}, "DD-PBE0": {"La": -0.03, "O": 2.03, "Sr": 0.0}, "r²SCAN": {"La": -0.04, "O": 2.04, "Sr": 0.0}, "PBEsol": {"La": -0.01, "O": 2.02, "Sr": 0.0}}, "isotopes": {"⁸⁷Sr": {"I": "9/2", "γ/2π_MHz/T": -1.851, "Q_barn": 0.305, "natural_abundance_percent": 7.0, "tests_on_radicals": {"with s-like spin": {"all_electron_a_in_HSE06_MHz": -405, "VASP's_error_percent": {"HSE06": -2, "r²SCAN": 24, "PBEsol": -1}}, "VASP's_error_in_b_in_HSE06_percent": 8}}, "¹⁷O": {"I": "5/2", "γ/2π_MHz/T": -5.774, "Q_barn": -0.0256, "natural_abundance_percent": 0.038, "tests_on_radicals": {"with s-like spin": {"all_electron_a_in_HSE06_MHz": -275, "VASP's_error_percent": {"HSE06": 3, "r²SCAN": 15, "PBEsol": 6}}, "with pure p spin": {"all_electron_a_in_HSE06_MHz": -58.8, "VASP's_error_percent": {"HSE06": 5, "r²SCAN": 69, "PBEsol": 19}}, "VASP's_error_in_b_in_HSE06_percent": 2}}, "¹³⁹La": {"I": "7/2", "γ/2π_MHz/T": 6.061, "Q_barn": 0.2, "natural_abundance_percent": 99.91, "tests_on_radicals": {"with pure d spin": "none", "with s-like spin": {"all_electron_a_in_HSE06_MHz": 2920, "VASP's_error_percent": {"HSE06": -8, "r²SCAN": -11, "PBEsol": -17}}, "VASP's_error_in_b_in_HSE06_percent": -2}}}, "about_the_shells": "No symmetry was imposed on the runs. The approximate point group has those of the crystal's operations that keep the nearby atoms within 0.07 Å (0.2 Å in a flexible network, if its bonds match), and the main spins and their couplings within 15%, in HSE06 or on a mesh if one was run. Spins and tensors are averaged over it, since the supercell and its k-point often have less symmetry than the defect. Where they split like nuclei by more than that, the group found is too low. A shell is the nuclei of one element that lie about as far from the defect's middle and whose principal values match within about 5% of the largest, by symmetry or by chance. Its values are their mean, and its place, neighbours and axis are those of one of them. Only the defect's own atoms, those with the most spin and the most strongly coupled are given, and none that lies nearly as close to the defect's image in the next cell. The values are for one frozen structure, whose spin can be gathered on fewer atoms than ESR finds. A real centre that hops or tunnels between like distortions shows their average, and one on another of the host's sites may differ.", "approximate_point_group": "Cs", "shells": [{"nucleus": "⁸⁷Sr", "count": 1, "role": "the defect's own", "place_Å": "0.00 0.00 0.00", "from_the_nearest_atom_with_the_most_spin_Å": 2.86, "neighbours": "7 O at 2.39 to 2.86 Å", "spin_on_each_atom": {"HSE06": -0.001, "DD-PBE0": -0.001, "r²SCAN": -0.004, "PBEsol": -0.003}, "spin_in_its_sphere_in_HSE06": {"s": -0.005, "p": 0.002, "d": -0.002, "f": 0.001}, "isotropic_a_MHz": {"HSE06": 3.92, "DD-PBE0": 4.07, "r²SCAN": 4.77, "PBEsol": 2.97}, "axial_b_MHz": {"HSE06": 0.36, "DD-PBE0": 0.36, "r²SCAN": 0.3, "PBEsol": 0.14}, "principal_values_in_HSE06_MHz": [4.65, 3.7, 3.42], "axis_of_b_in_HSE06": "0.00 0.97 0.26", "quadrupole_coupling_eQVzz/h_MHz": {"HSE06": 52.3, "DD-PBE0": 52.0, "r²SCAN": 51.2, "PBEsol": 45.1}, "η_in_HSE06": 0.16}, {"nucleus": "¹⁷O", "count": 2, "role": "the one with the most spin in HSE06", "place_Å": "2.01 -1.27 1.59", "neighbours": "5 La at 2.79 to 2.84 Å, 1 Sr at 2.86 Å and 6 O at 2.93 to 3.20 Å", "spin_on_each_atom": {"HSE06": 0.856, "DD-PBE0": 0.841, "r²SCAN": 0.707, "PBEsol": 0.49}, "spin_in_its_sphere_in_HSE06": {"s": 0.011, "p": 0.669}, "isotropic_a_MHz": {"HSE06": -18.3, "DD-PBE0": -17.5, "r²SCAN": -37.7, "PBEsol": -7.97}, "core's_part_of_a_in_HSE06_MHz": 52.3, "axial_b_MHz": {"HSE06": -60.7, "DD-PBE0": -59.8, "r²SCAN": -51.0, "PBEsol": -33.6}, "principal_values_in_HSE06_MHz": [-140, 42.5, 42.2], "axis_of_b_in_HSE06": "0.51 0.22 0.83", "quadrupole_coupling_eQVzz/h_MHz": {"HSE06": -15.6, "DD-PBE0": -15.4, "r²SCAN": -12.8, "PBEsol": -8.06}, "η_in_HSE06": 0.03}, {"nucleus": "¹⁷O", "count": 1, "place_Å": "0.00 -2.39 -0.41", "from_the_nearest_atom_with_the_most_spin_Å": 3.05, "neighbours": "3 La at 2.37 to 2.59 Å and 1 Sr at 2.43 Å", "spin_on_each_atom": {"HSE06": 0.106, "DD-PBE0": 0.115, "r²SCAN": 0.17, "PBEsol": 0.211}, "spin_in_its_sphere_in_HSE06": {"s": 0.003, "p": 0.098}, "isotropic_a_MHz": {"HSE06": -6.64, "DD-PBE0": -6.47, "r²SCAN": -11.6, "PBEsol": -5.21}, "core's_part_of_a_in_HSE06_MHz": 7.96, "axial_b_MHz": {"HSE06": -4.75, "DD-PBE0": -5.03, "r²SCAN": -6.02, "PBEsol": -5.35}, "principal_values_in_HSE06_MHz": [-16.1, -6.38, 2.6], "quadrupole_coupling_eQVzz/h_MHz": {"HSE06": -2.0, "DD-PBE0": -2.06, "r²SCAN": -2.14, "PBEsol": -1.99}, "η_in_HSE06": 0.41}, {"nucleus": "¹³⁹La", "count": 2, "place_Å": "-4.01 -2.51 3.09", "from_the_nearest_atom_with_the_most_spin_Å": 2.79, "neighbours": "7 O at 2.30 to 2.79 Å", "spin_on_each_atom": {"HSE06": 0.0, "DD-PBE0": 0.0, "r²SCAN": -0.002, "PBEsol": -0.001}, "spin_in_its_sphere_in_HSE06": {"p": 0.003, "d": -0.003, "f": 0.001}, "isotropic_a_MHz": {"HSE06": -11.6, "DD-PBE0": -12.2, "r²SCAN": -10.9, "PBEsol": -9.74}, "axial_b_MHz": {"HSE06": 3.78, "DD-PBE0": 3.71, "r²SCAN": 3.37, "PBEsol": 1.95}, "principal_values_in_HSE06_MHz": [-15.5, -15.2, -4.02], "axis_of_b_in_HSE06": "0.74 0.33 -0.59"}, {"nucleus": "¹⁷O", "count": 2, "place_Å": "3.84 -0.21 3.61", "from_the_nearest_atom_with_the_most_spin_Å": 2.93, "neighbours": "4 La at 2.37 to 2.52 Å", "spin_on_each_atom": {"HSE06": 0.059, "DD-PBE0": 0.065, "r²SCAN": 0.092, "PBEsol": 0.108}, "spin_in_its_sphere_in_HSE06": {"s": 0.001, "p": 0.056}, "isotropic_a_MHz": {"HSE06": -3.88, "DD-PBE0": -3.8, "r²SCAN": -6.67, "PBEsol": -3.04}, "core's_part_of_a_in_HSE06_MHz": 4.5, "axial_b_MHz": {"HSE06": -5.25, "DD-PBE0": -5.64, "r²SCAN": -7.57, "PBEsol": -8.1}, "principal_values_in_HSE06_MHz": [-14.4, 1.43, 1.32], "axis_of_b_in_HSE06": "0.61 0.32 0.73", "quadrupole_coupling_eQVzz/h_MHz": {"HSE06": -1.63, "DD-PBE0": -1.72, "r²SCAN": -2.11, "PBEsol": -2.23}, "η_in_HSE06": 0.33}, {"nucleus": "¹³⁹La", "count": 2, "place_Å": "1.97 -3.64 0.03", "from_the_nearest_atom_with_the_most_spin_Å": 2.84, "neighbours": "7 O at 2.31 to 2.84 Å", "spin_on_each_atom": {"HSE06": -0.001, "DD-PBE0": -0.001, "r²SCAN": -0.002, "PBEsol": 0.0}, "spin_in_its_sphere_in_HSE06": {"p": 0.002, "d": -0.003, "f": 0.001}, "isotropic_a_MHz": {"HSE06": -10.1, "DD-PBE0": -10.6, "r²SCAN": -9.99, "PBEsol": -10.5}, "axial_b_MHz": {"HSE06": 1.94, "DD-PBE0": 1.82, "r²SCAN": 0.25, "PBEsol": -0.7}, "principal_values_in_HSE06_MHz": [-13.3, -10.8, -6.25], "axis_of_b_in_HSE06": "0.07 0.80 0.59"}, {"nucleus": "¹³⁹La", "count": 2, "place_Å": "1.93 1.10 3.08", "from_the_nearest_atom_with_the_most_spin_Å": 2.8, "neighbours": "7 O at 2.31 to 2.80 Å", "spin_on_each_atom": {"HSE06": -0.002, "DD-PBE0": -0.002, "r²SCAN": -0.003, "PBEsol": -0.001}, "spin_in_its_sphere_in_HSE06": {"p": 0.001, "d": -0.003, "f": 0.001}, "isotropic_a_MHz": {"HSE06": -10.2, "DD-PBE0": -10.5, "r²SCAN": -9.52, "PBEsol": -8.57}, "axial_b_MHz": {"HSE06": 1.99, "DD-PBE0": 1.94, "r²SCAN": 1.7, "PBEsol": 1.27}, "principal_values_in_HSE06_MHz": [-12.7, -11.7, -6.25], "axis_of_b_in_HSE06": "0.18 0.79 0.58"}, {"nucleus": "¹³⁹La", "count": 1, "place_Å": "0.00 -2.47 3.12", "from_the_nearest_atom_with_the_most_spin_Å": 2.79, "neighbours": "7 O at 2.32 to 2.79 Å", "spin_on_each_atom": {"HSE06": -0.009, "DD-PBE0": -0.009, "r²SCAN": -0.011, "PBEsol": -0.009}, "spin_in_its_sphere_in_HSE06": {"p": -0.001, "d": -0.003, "f": -0.001}, "isotropic_a_MHz": {"HSE06": -9.86, "DD-PBE0": -9.58, "r²SCAN": -9.98, "PBEsol": -7.88}, "axial_b_MHz": {"HSE06": 0.63, "DD-PBE0": 0.61, "r²SCAN": 0.52, "PBEsol": -0.58}, "principal_values_in_HSE06_MHz": [-10.8, -10.2, -8.6], "axis_of_b_in_HSE06": "0.00 0.78 0.62"}], "agreement_between_methods": {"about": "Each is against HSE06. The overlap is 1 − Σ|s − s′|/Σ(|s| + |s′|) over all atoms, and is 1 where their spins are the same. The counts and the mean are over the shells above that have a principal value of 5 MHz or more in HSE06, and the mean is of the changes' sizes, in the principal value whose axis lies nearest to that of HSE06's largest. DD-PBE0 has nearly HSE06's share of exact exchange in this host, so their agreement is little test.", "DD-PBE0": {"overlap_of_the_atoms'_spins": 0.99, "shells_with_the_same_sign_of_a": "7 of 7", "same_strongest_shell": true, "mean_change_in_the_largest_principal_value_percent": 3}, "r²SCAN": {"overlap_of_the_atoms'_spins": 0.85, "shells_with_the_same_sign_of_a": "7 of 7", "same_strongest_shell": true, "mean_change_in_the_largest_principal_value_percent": 16}, "PBEsol": {"overlap_of_the_atoms'_spins": 0.64, "shells_with_the_same_sign_of_a": "7 of 7", "same_strongest_shell": true, "mean_change_in_the_largest_principal_value_percent": 22}}, "host_crystal": {"space_group": "P-3m1", "primitive_cell_Å": ["3.9352 0.0000 0.0000", "-1.9676 3.4080 0.0000", "0.0000 0.0000 6.1270"], "supercell_matrix": [[2, 4, 0], [2, -2, 0], [-1, -2, -2]], "nearest_image_Å": 13.6}, "run_times": ["a rough start in PBEsol or PBEsol+U, an HSE06 relaxation, and the couplings in HSE06 and then in the three other methods, in VASP (120 atoms): 49,779 s on 16 vCPUs (AMD EPYC)."]}